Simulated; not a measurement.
{"formula": "ZrCuIn", "space_group": "Cmcm", "property": "electric field gradients and quadrupole couplings", "method": {"name": "r²SCAN", "program": "dft", "known_error": "In our tests on 74 crystals, 83 quadrupole couplings of various elements lay typically 10% from the measured ones, and within 25% four times in five, though small ones can be far off."}, "notes": ["The gradients are for atoms at rest. Vzz is the tensor's principal value of largest size. A coupling is the size of eQVzz/h, for the isotope's tabulated quadrupole moment Q (Stone, IAEA, INDC(NDS)-0833, 2021).", "Spin–orbit coupling is left out, which can move the gradients at and beside In. In our tests it moved some heavy elements' by next to nothing, and Bi's in Bi₂Se₃ by over half."], "caution": "Some of these results are doubtful; see the notes after them.", "values": {"sites": {"Zr": {"Vzz_1e21_V_per_m2": 1.67, "asymmetry": 0.66, "isotope": "91Zr", "quadrupole_coupling_size_MHz": 7.1, "highest_NQR_line_MHz": 1.99}, "Cu": {"Vzz_1e21_V_per_m2": -0.62, "asymmetry": 0.76, "Vzz_axis": "along c", "isotope": "63Cu", "quadrupole_coupling_size_MHz": 3.31, "highest_NQR_line_MHz": 1.81}, "In": {"Vzz_1e21_V_per_m2": -9.64, "asymmetry": 0.5, "isotope": "115In", "quadrupole_coupling_size_MHz": 180, "highest_NQR_line_MHz": 29.4}}}, "structure": {"cell": {"a": 4.426, "b": 11.167, "c": 4.427}, "sites": [["Zr", "4c", 0, 0.1054, 0.25], ["Cu", "4c", 0, 0.752, 0.25], ["In", "4c", 0, 0.4008, 0.25]], "relaxed_in": "r²SCAN", "starting_structure": "a calculated one from the Alexandria database"}, "ground_state": {"method": "r²SCAN", "program": "dft", "energy_above_hull_meV_per_atom": 29, "magnetic_order": "none"}, "notes_on_the_results": {"notes": ["By Löwdin's projections, Cu's d orbitals hold 9.70 electrons, and dxy + dx²−y² − (dxz + dyz)/2 − dz² is 0.00, with z along the axis of Vzz. These counts move charge from anions to cations, so they compare only between sites with like neighbours, and to about 0.03 electron. A positive imbalance makes Vzz more positive, but uneven p orbitals, which aren't counted, often outweigh it.", "At Zr and In, a coarser mesh of k-points may change the gradient by up to a quarter, or by 0.04 × 10²¹ V/m² where it is small.", "The remaining notes are on the crystal's structure and ground state.", "Another structure of this formula, one built by analogy with a form of ZrAuIn, in space group F-43m, lies 23 meV per atom below the crystal."]}, "run_times": {"this_property": ["r²SCAN single point with electric field gradients (6 atoms, 3,900 k-points): 19 s on 16 vCPUs (AMD EPYC).", "r²SCAN single point with electric field gradients (6 atoms, 1,600 k-points): 31 s on 4 vCPUs (AMD EPYC).", "r²SCAN single point (6 atoms, 864 k-points): 29 s on 4 vCPUs (AMD EPYC).", "Together these used 9.1 vCPU-minutes."]}}